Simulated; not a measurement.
{"subject": "Segregation of As as an interstitial, at charge 0, to the Σ19 (331)[1-10] symmetric tilt boundary of Si (diamond)", "series": ["Guests as interstitials at the Σ19 (331)[1-10] symmetric tilt boundary of Si (diamond), in which the guest or its charge changes", "As as an interstitial, at charge 0, at the grain boundaries of Si (diamond), in which the boundary changes"], "method": "Plane-wave PAW r²SCAN, at a cutoff of 390 eV, with no spin–orbit coupling, zero-point energy or entropy. The periodic cell has 156 sites and one guest for every 0.97 nm² of the boundary, 10.2 Å from its images. Its size is fixed, and its second boundary is 16.3 Å away. The learned potential PET-MAD proposed forms at the boundary from 76 starts. r²SCAN relaxed 9 of those forms, mostly the likeliest to be lowest, and then 6 distortions of its lowest. The perfect crystal, in a cell of 216 sites, was searched likewise. Throughout, the perfect crystal included, the guest is an added atom. It may prefer another sort of site, which isn't compared here. A guest beside a vacancy wasn't tried, and a large one may lie lower there. Relaxations ran to 0.015 eV/Å, looser than the program's default, on 5 k-points with a Gaussian smearing of 0.01 eV. Each energy is a single point, with a search for lower electronic states, extrapolated to no smearing. The other cells' meshes are about as dense. The other methods are such single points on r²SCAN's lowest structures, scaled to their own volume of Si: HSE06 (300 eV, lengths × 0.999), DD-PBE0 (300 eV, lengths × 1.0024) and PBEsol (300 eV, lengths × 0.9978). DD-PBE0 is the dielectric-dependent hybrid, with 8.5% of exact exchange, from r²SCAN's ε∞ of the crystal. The hybrids' search is the program's lighter one, without its test of stability. Levels are one-electron energies, averaged over the k-points and counted from the perfect crystal's valence edge in the same method. Up to four near the gap are listed, if they lie in it or have a fifth of their weight near the guest. Neighbours are an element's atoms up to 1.25 times as far as its nearest. A Bader charge is left out where the program warned that the basins are ill-defined. A segregation energy is a form's energy less that of the guest's lowest form in the perfect crystal, so a negative one means that the boundary binds it. Whether the guest would dissolve or precipitate isn't tested.", "known_errors": "In our tests on 11 cases in semiconductors, twice the area moved the lowest segregation energy by 0.02 eV on average (5% of the mean size, and at most 0.15 eV). Harder searches on other potentials found a form over 0.05 eV lower, in the bulk or at the boundary, in none of 20 random cases.", "lab_check": "Too few measurements could be compared to pass or fail our segregation energies in semiconductors. The mean error of r²SCAN was 0.62 eV for 3 enthalpies in polycrystalline Si (52% of their size, with all of ours too weakly bound). The median of three of our higher-energy boundaries stood for a polycrystal.", "clean_boundary": {"method": "r²SCAN", "crystal": "diamond", "sigma": 19, "disorientation_deg": 26.53, "energy_J_m2": 0.342, "excess_volume_A": 0.04, "work_of_separation_J_m2": 3.09, "roomiest_hole_radius_A": 2.69, "roomiest_hole_radius_in_the_bulk_A": 2.36, "repeat_in_coincidence_cells": 1, "found_by": "A search of 798 trials on interatomic potentials, ranked by the learned PET-MAD, varied the grains' slide, the boundary's number of atoms and its repeat, at the crystal's composition. r²SCAN relaxed the lowest candidates, and this is the lowest of those that ended soundly, or the simplest that ties with it."}, "gap_of_the_perfect_crystal_eV": {"r²SCAN": 0.77, "HSE06": 1.13, "DD-PBE0": 0.99, "PBEsol": 0.47}, "in_the_perfect_crystal": [{"form": "interstitial", "r²SCAN": {"nearest_site_of_the_clean_cell_A": 1.5, "guest_to_neighbours_A": {"Si": [2.27, 2.27, 2.71, 2.81, 2.82]}, "guest_Voronoi_volume_A3": 19.9, "largest_move_of_the_host_A": 0.9, "guest_Hirshfeld_moment_muB": 0.35, "cell_moment_muB": 1.0, "levels": [{"eV": 0.02, "filling": 1.0, "share_on_the_guest": 0.26, "share_within_3.2_A": 0.51}, {"eV": 0.56, "filling": 0.0, "share_on_the_guest": 0.25, "share_within_3.2_A": 0.47}]}, "HSE06": {"guest_Hirshfeld_moment_muB": 0.37, "levels": [{"eV": -0.09, "filling": 1.0, "share_on_the_guest": 0.04, "share_within_3.2_A": 0.22}, {"eV": 0.11, "filling": 1.0, "share_on_the_guest": 0.28, "share_within_3.2_A": 0.54}, {"eV": 0.93, "filling": 0.0, "share_on_the_guest": 0.25, "share_within_3.2_A": 0.47}]}, "DD-PBE0": {"guest_Hirshfeld_moment_muB": 0.33}, "PBEsol": {"guest_Hirshfeld_moment_muB": 0.28}}, {"form": "interstitial", "note": "An electron or hole lies mostly in the host's states.", "r²SCAN": {"nearest_site_of_the_clean_cell_A": 2.25, "guest_to_neighbours_A": {"Si": [2.43, 2.43, 2.44, 2.44, 2.44, 2.44]}, "guest_Voronoi_volume_A3": 16.9, "largest_move_of_the_host_A": 0.18, "guest_Bader_charge_e": -0.62, "guest_Hirshfeld_moment_muB": 0.0, "levels": [], "above_the_lowest_eV": 0.56}}], "at_the_boundary": [{"form": "interstitial, 0.5 Å from the plane", "such_places_per_nm2": 6.19, "r²SCAN": {"nearest_site_of_the_clean_cell_A": 1.81, "guest_to_neighbours_A": {"Si": [2.28, 2.3]}, "guest_Voronoi_volume_A3": 23.2, "largest_move_of_the_host_A": 0.64, "guest_Bader_charge_e": -0.92, "guest_Hirshfeld_moment_muB": 0.49, "cell_moment_muB": 1.0, "levels": [{"eV": -0.39, "filling": 1.0, "share_on_the_guest": 0.1, "share_within_3.2_A": 0.21}, {"eV": -0.34, "filling": 1.0, "share_on_the_guest": 0.1, "share_within_3.2_A": 0.21}, {"eV": -0.27, "filling": 1.0, "share_on_the_guest": 0.14, "share_within_3.2_A": 0.28}, {"eV": 0.47, "filling": 0.0, "share_on_the_guest": 0.4, "share_within_3.2_A": 0.58}], "segregation_energy_eV": -2.0}, "HSE06": {"guest_Hirshfeld_moment_muB": 0.51, "levels": [{"eV": -0.34, "filling": 1.0, "share_on_the_guest": 0.11, "share_within_3.2_A": 0.22}, {"eV": -0.26, "filling": 1.0, "share_on_the_guest": 0.16, "share_within_3.2_A": 0.31}, {"eV": 0.85, "filling": 0.0, "share_on_the_guest": 0.39, "share_within_3.2_A": 0.57}]}, "DD-PBE0": {"guest_Hirshfeld_moment_muB": 0.48}, "PBEsol": {"guest_Hirshfeld_moment_muB": 0.42}}, {"form": "interstitial, on the plane", "such_places_per_nm2": 3.1, "r²SCAN": {"nearest_site_of_the_clean_cell_A": 1.91, "guest_to_neighbours_A": {"Si": [2.29, 2.29]}, "guest_Voronoi_volume_A3": 23.0, "largest_move_of_the_host_A": 0.51, "guest_Bader_charge_e": -0.95, "guest_Hirshfeld_moment_muB": 0.49, "cell_moment_muB": 1.0, "levels": [{"eV": -0.18, "filling": 1.0, "share_on_the_guest": 0.07, "share_within_3.2_A": 0.28}, {"eV": -0.15, "filling": 1.0, "share_on_the_guest": 0.07, "share_within_3.2_A": 0.31}, {"eV": 0.28, "filling": 0.0, "share_on_the_guest": 0.41, "share_within_3.2_A": 0.51}], "segregation_energy_eV": -1.52}}, {"form": "on a site of Si, whose atom it has pushed into a hole, 2.2 Å from the plane", "such_places_per_nm2": 6.19, "r²SCAN": {"site_without_the_guest": {"neighbours": "4 Si at a mean 2.38 Å", "Voronoi_volume_A3": 20.8}, "guest_off_that_site_A": 0.51, "guest_to_neighbours_A": {"Si": [2.37, 2.38, 2.38, 2.39]}, "guest_Voronoi_volume_A3": 21.4, "largest_move_of_the_host_but_for_the_pushed_atom_A": 0.52, "guest_Bader_charge_e": -1.32, "guest_Hirshfeld_moment_muB": 0.03, "cell_moment_muB": 1.0, "levels": [{"eV": -0.18, "filling": 1.0, "share_on_the_guest": 0.01, "share_within_3.2_A": 0.2}, {"eV": 0.37, "filling": 1.0, "share_on_the_guest": 0.02, "share_within_3.2_A": 0.45}], "segregation_energy_eV": -1.15}}, {"form": "on a site of Si, whose atom it has pushed into a hole, on the plane", "such_places_per_nm2": 3.1, "r²SCAN": {"site_without_the_guest": {"neighbours": "4 Si at a mean 2.38 Å", "Voronoi_volume_A3": 21.9}, "guest_off_that_site_A": 0.58, "guest_to_neighbours_A": {"Si": [2.31, 2.36, 2.38, 2.38]}, "guest_Voronoi_volume_A3": 20.1, "largest_move_of_the_host_but_for_the_pushed_atom_A": 0.47, "guest_Bader_charge_e": -1.39, "guest_Hirshfeld_moment_muB": 0.05, "cell_moment_muB": 1.0, "levels": [{"eV": 0.38, "filling": 1.0, "share_on_the_guest": 0.04, "share_within_3.2_A": 0.46}], "segregation_energy_eV": -1.08}}, {"form": "interstitial, 2.5 Å from the plane", "such_places_per_nm2": 12.38, "r²SCAN": {"nearest_site_of_the_clean_cell_A": 1.24, "guest_to_neighbours_A": {"Si": [2.3, 2.32, 2.34]}, "guest_Voronoi_volume_A3": 20.2, "largest_move_of_the_host_A": 1.3, "guest_Hirshfeld_moment_muB": 0.02, "cell_moment_muB": 0.6, "levels": [{"eV": -0.26, "filling": 1.0, "share_on_the_guest": 0.1, "share_within_3.2_A": 0.22}, {"eV": -0.25, "filling": 1.0, "share_on_the_guest": 0.11, "share_within_3.2_A": 0.24}, {"eV": 0.08, "filling": 0.8, "share_on_the_guest": 0.04, "share_within_3.2_A": 0.48}, {"eV": 0.45, "filling": 0.2, "share_on_the_guest": 0.03, "share_within_3.2_A": 0.46}], "segregation_energy_eV": -0.92}}, {"form": "on a site of Si, whose atom it has pushed into a hole, 1.2 Å from the plane", "such_places_per_nm2": 6.19, "r²SCAN": {"site_without_the_guest": {"neighbours": "4 Si at a mean 2.35 Å", "Voronoi_volume_A3": 20.9}, "guest_off_that_site_A": 0.49, "guest_to_neighbours_A": {"Si": [2.35, 2.36, 2.39, 2.39]}, "guest_Voronoi_volume_A3": 20.0, "largest_move_of_the_host_but_for_the_pushed_atom_A": 0.43, "guest_Hirshfeld_moment_muB": 0.04, "cell_moment_muB": 1.0, "levels": [{"eV": -0.06, "filling": 1.0, "share_on_the_guest": 0.06, "share_within_3.2_A": 0.23}, {"eV": -0.02, "filling": 1.0, "share_on_the_guest": 0.06, "share_within_3.2_A": 0.24}, {"eV": 0.19, "filling": 1.0, "share_on_the_guest": 0.03, "share_within_3.2_A": 0.46}, {"eV": 0.84, "filling": 0.0, "share_on_the_guest": 0.03, "share_within_3.2_A": 0.25}], "segregation_energy_eV": -0.76}}], "lowest_form": {"segregation_energy_eV": {"r²SCAN": -2.0, "HSE06": -1.99, "DD-PBE0": -1.83, "PBEsol": -1.59}, "agreement": "The methods agree on the sign. In r²SCAN, HSE06, DD-PBE0 and PBEsol the boundary binds the guest. They span 0.41 eV, or 20% of the largest."}, "structure": {"about": "The lowest form at the boundary, relaxed in r²SCAN, in Å, from the guest outwards. The boundary is normal to z.", "cell": [[5.774, 8.39, 0.0], [-5.774, 8.39, 0.0], [0.0, 0.0, 32.549]], "atoms": "As 0.00 0.00 0.00; Si 0.00 -2.03 -1.02; Si 0.00 -0.52 2.24; Si -2.01 0.67 2.34; Si 2.01 0.67 2.34; Si -1.94 2.41 0.76; Si 1.94 2.41 0.76; Si 0.00 -0.92 -3.05; Si -1.91 2.31 -1.64; Si 1.91 2.31 -1.64; Si -1.91 0.47 -3.12; Si 1.91 0.47 -3.12; Si 1.97 -3.15 -0.53; Si -1.97 -3.15 -0.53; Si 0.00 3.68 1.21; Si 0.00 3.63 -2.08; Si -3.84 -1.74 -0.45; Si 3.84 -1.74 -0.45; Si -3.83 -0.74 1.78; Si 3.83 -0.74 1.78; Si 0.00 -2.45 3.56; Si -3.85 -0.80 -2.69; Si 3.85 -0.80 -2.69; Si -1.98 1.56 4.51; Si 1.98 1.56 4.51; Si -1.90 -4.69 1.20; Si 1.90 -4.69 1.20; Si 0.00 -2.60 -4.64; Si 0.00 5.31 -0.45; Si -1.93 -3.75 3.30; Si 1.93 -3.75 3.30; Si 0.00 2.82 4.79; Si 1.96 -4.81 -2.15; Si -1.96 -4.81 -2.15; Si 0.00 4.62 3.31; Si -3.85 -2.42 3.47; Si 3.85 -2.42 3.47; Si -1.92 1.39 -5.32; Si 1.92 1.39 -5.32; Si 0.00 -1.53 5.73; Si 0.00 -5.99 0.73; Si -1.94 -3.86 -4.26; Si 1.94 -3.86 -4.26; Si 0.00 4.54 -4.20; Si 0.00 -6.02 -1.66; Si 0.00 2.72 -5.66; Si -3.85 -2.50 -4.38; Si 3.86 -2.50 -4.38; Si -1.94 -0.23 6.04; Si 1.94 -0.23 6.04; Si 0.00 -1.66 -6.75; Si -3.85 -1.55 5.67; Si 3.85 -1.55 5.67; Si -1.93 -0.32 -6.95; Si 1.93 -0.32 -6.95; Si -3.84 2.70 -5.70; Si 3.84 2.70 -5.70; Si -1.88 -5.53 4.81; Si 1.88 -5.53 4.81; Si -3.85 -1.63 -6.58; Si 3.85 -1.63 -6.58; Si 0.00 3.72 6.94; Si 0.00 -3.31 7.28; Si 0.00 -7.84 2.16; Si 0.00 -6.90 4.39; Si 0.00 -7.89 -3.07; Si -1.93 0.64 8.23; Si 1.93 0.64 8.23; Si -1.90 -4.65 6.96; Si 1.90 -4.65 6.96; Si 0.00 3.63 -7.82; Si 0.00 1.98 8.50; Si 0.00 -6.99 -5.30; Si 0.00 -3.47 -8.22; Si -1.93 5.04 7.22; Si 1.93 5.04 7.22; Si -1.93 0.57 -9.13; Si 1.93 0.57 -9.13; Si -1.93 -4.77 -7.85; Si 1.93 -4.77 -7.85; Si -3.85 1.98 8.50; Si 3.86 1.98 8.50; Si 0.00 1.90 -9.40; Si -1.92 4.96 -8.11; Si 1.92 4.96 -8.12; Si 0.00 -2.46 9.46; Si -1.93 -1.16 9.77; Si 1.93 -1.16 9.77; Si 0.00 8.16 6.01; Si -3.85 1.90 -9.42; Si 3.85 1.90 -9.42; Si -3.85 -2.48 9.41; Si 3.85 -2.48 9.41; Si 0.00 8.08 -6.92; Si 0.00 -2.56 -10.38; Si 1.93 -1.24 -10.66; Si -1.93 -1.24 -10.66; Si 0.00 2.87 10.66; Si 0.00 -7.75 8.21; Si -3.85 -2.55 -10.31; Si 3.85 -2.55 -10.31; Si 0.00 -4.20 11.05; Si 0.00 2.82 -11.55; Si -1.92 4.19 11.03; Si 1.93 4.19 11.03; Si 0.00 -7.82 -9.12; Si -1.93 -0.30 11.95; Si 1.93 -0.30 11.95; Si 0.00 7.22 9.74; Si 0.00 1.03 12.09; Si -1.92 -5.52 10.66; Si 1.92 -5.52 10.66; Si 0.00 -4.27 -11.98; Si -3.85 1.03 12.09; Si 3.85 1.03 12.09; Si -1.92 4.13 -11.93; Si 1.92 4.13 -11.93; Si 0.00 7.15 -10.65; Si -1.92 -5.57 -11.57; Si 1.92 -5.57 -11.57; Si -1.93 -0.35 -12.84; Si 1.93 -0.35 -12.84; Si 0.00 0.98 -12.99; Si -3.85 0.98 -13.00; Si 3.85 0.98 -13.00; Si 0.00 -3.30 13.25; Si -1.93 -2.01 13.63; Si 1.93 -2.01 13.63; Si -1.92 5.09 13.24; Si 1.92 5.09 13.24; Si 0.00 1.95 14.18; Si 0.00 8.08 11.94; Si 0.00 -3.33 -14.16; Si -1.93 -2.03 -14.54; Si 1.93 -2.03 -14.54; Si -3.85 1.95 14.18; Si 3.85 1.95 14.18; Si 0.00 6.38 13.63; Si -1.92 3.22 14.64; Si 1.93 3.22 14.64; Si -1.92 5.06 -14.13; Si 1.92 5.06 -14.13; Si 0.00 8.04 -12.84; Si 0.00 1.93 -15.07; Si 0.00 -5.17 14.64; Si -3.85 1.93 -15.08; Si 3.85 1.93 -15.08; Si 0.00 0.31 15.82; Si 0.00 6.36 -14.54; Si -1.93 -1.02 15.82; Si 1.93 -1.02 15.82; Si -1.92 3.20 -15.53; Si 1.93 3.20 -15.53; Si -3.85 0.31 15.82; Si 3.85 0.31 15.82; Si 0.00 -5.19 -15.55; Si 0.00 7.37 15.82"}, "run_times": ["relaxations with the learned potential PET-MAD, which propose the guest's sites, 2 runs (156 to 216 atoms): 266 to 476 s each on 16 vCPUs (AMD EPYC).", "r²SCAN relaxation, 36 runs (156 to 216 atoms): 78 to 4,192 s each on 8 vCPUs (AMD EPYC).", "r²SCAN relaxation, in which at least one calculation stopped for want of memory, 9 runs: 162 to 1,976 s each on 8 vCPUs (AMD EPYC).", "r²SCAN relaxation, 3 runs (217 atoms): 354 to 2,026 s each on 16 vCPUs (AMD EPYC).", "r²SCAN relaxation, 4 runs (217 atoms): 38 to 52 s each on one H200.", "r²SCAN relaxation, 2 runs (157 to 217 atoms): 37 to 50 s each on one H100.", "r²SCAN single point, with a search for lower electronic states, in the DFT code, 2 runs (216 to 217 atoms): 13 to 24 s each on one H200.", "r²SCAN single point, with a search for lower electronic states, in the DFT code (217 atoms): 24 s on one H100.", "r²SCAN band edges of the perfect crystal (2 atoms): 3 s on 16 vCPUs (AMD EPYC).", "HSE06 stresses of the perfect crystal, for its lattice, in the DFT code (2 atoms): 7 s on 16 vCPUs (AMD EPYC).", "HSE06 single point, with a search for lower electronic states, in the DFT code, 3 runs (156 to 217 atoms): 18 to 30 s each on one H200.", "HSE06 single point, with a search for lower electronic states, in the DFT code (216 atoms): 27 s on one H100.", "HSE06 band edges of the perfect crystal (2 atoms): 5 s on 16 vCPUs (AMD EPYC).", "r²SCAN electronic permittivity of the perfect crystal (2 atoms): 3 s on 16 vCPUs (AMD EPYC).", "DD-PBE0 stresses of the perfect crystal, for its lattice, in the DFT code (2 atoms): 12 s on 16 vCPUs (AMD EPYC).", "DD-PBE0 single point, with a search for lower electronic states, in the DFT code, 3 runs (156 to 217 atoms): 19 to 27 s each on one H200.", "DD-PBE0 single point, with a search for lower electronic states, in the DFT code (216 atoms): 33 s on one H100.", "DD-PBE0 band edges of the perfect crystal (2 atoms): 5 s on 16 vCPUs (AMD EPYC).", "PBEsol stresses of the perfect crystal, for its lattice, in the DFT code (2 atoms): 3 s on 16 vCPUs (AMD EPYC).", "PBEsol single point, with a search for lower electronic states, in the DFT code, 4 runs (156 to 217 atoms): 130 to 418 s each on 8 vCPUs (AMD EPYC).", "PBEsol band edges of the perfect crystal (2 atoms): 3 s on 16 vCPUs (AMD EPYC).", "r²SCAN single point, with a search for lower electronic states, in the DFT code, 7 runs (156 to 157 atoms): 425 to 834 s each on 8 vCPUs (AMD EPYC)."]}